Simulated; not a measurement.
{"fragment": "CNC(CH3)NC", "formula": "C4H3N2", "face": "Ru(10-15)", "about": "Part of a network of reactions for the thermal atomic layer deposition of Ru on itself. The slab was cut from the crystal at rev-vdW-DF2's lattice (a = 2.711, c = 4.276 Å), and is 7.2 Å thick, with its lowest 50% of atoms held. It has narrow (0001) terraces, between steps of both close-packed sorts. In rev-vdW-DF2's tests of this slab with Cl, CO and an adatom, a finer k-mesh than the energies' moved an energy of adsorption by up to 0.01 eV (0.6%), a wider cell (where the site was the same) by 0.01 eV (0.6%), and more held layers by 0.13 eV (7.0%), where the percentages are of those energies' mean size.", "method": "Plane-wave PAW DFT. rev-vdW-DF2 made the structures and vibrations, from starts that learned potentials proposed, and r²SCAN+rVV10, optB88-vdW and RPBE are single points on those structures. optB88-vdW is close kin to rev-vdW-DF2, so their agreement shows little, and RPBE has no dispersion, so it binds large fragments too weakly. A star marks what is adsorbed. Each fragment is alone in its cell on a clean face, where a film that grows is crowded and rough. Energies are electronic, with no zero-point energy unless they say so. The slab is Ru80, with its lowest 40 atoms held, in a cell of 1.35 nm² by 25 Å, with a dipole correction. Its k-mesh is 2×2 shifted for structures and 3×3 for energies, which are extrapolated from a Gaussian smearing of 0.2 eV. Each energy had a search for lower electronic states. rev-vdW-DF2's also tested for a magnet, and the other methods have spin only where it found one. Free molecules and solids were relaxed in rev-vdW-DF2 too, in cells and meshes of their own, and each method has one cutoff for them and the slab. Atoms count as bonded within 1.22 times the sum of their covalent radii plus 0.1 Å, and hollows of different stacking aren't told apart. Wavenumbers are with the slab held still, so by the reduced mass the stretch of a bond to one of its atoms is too low, by up to about half where that atom is much the lighter.", "search": "The learned potential PET-MAD relaxed 112 starts, which were made by docking it at random sites. It then tried 96 changes to the lowest. Another learned potential relaxed 144 more starts. DFT relaxed 5 of the proposed structures.", "known_errors": ["Against 9 binding energies of H, O and small molecules on Ru, Rh and Ir, derived from measurements, the mean absolute error was 0.33 eV (29% of the mean size) in rev-vdW-DF2, 0.49 (43%) in r²SCAN+rVV10, 0.33 (29%) in optB88-vdW and 0.29 (25%) in RPBE. In rev-vdW-DF2, all of them were too strong. RPBE's error is mostly that of NH₃ and two alkanes, which it binds too weakly or not at all. In rev-vdW-DF2, 7 differences between them of over 0.2 eV (0.61 on average) were 25% off, and 100% had the right sign. So rev-vdW-DF2 missed our pass mark (0.2 eV and 25%, with differences under 50% off and 85% right in sign). Trends between faces are barely tested. No measured case had a halogen, a precursor or a large ligand, or was on Mo or a compound.", "A random 75 early fragments were searched again, about three times as hard and from another seed. In rev-vdW-DF2 that found a state over 0.1 eV lower (3% of a mean formation energy) in 6 of them, by at most 0.8 eV. The larger ones among them had had about 50 to 65 starts on PET-MAD, where later ones have 112."], "formation_energy_eV": {"reaction": "4 CH4(g) + 2 NH3(g) → CNC(CH3)NC* + 9.5 H2(g)", "rev-vdW-DF2": 4.03, "r²SCAN+rVV10": 4.64, "optB88-vdW": 4.15, "RPBE": 6.2, "range": "2.17 eV, 46% of their mean size (0.61 eV without RPBE)", "signs": "agree"}, "in_rev-vdW-DF2": {"bonded": "C to 3 Ru (×2); N to 2 Ru (×2); C to 1 Ru", "bonds_to_the_slab_Å": {"C1–Ru(s)": [2.03, 2.06, 2.07], "N2–Ru(s)": [2.44, 2.44], "C3–Ru(s)": [2.12], "N8–Ru(s)": [2.43, 2.43], "C9–Ru(s)": [2.03, 2.06, 2.07]}, "own_bonds_Å": {"C1–N2": 1.36, "N2–C3": 1.42, "C3–C4": 1.5, "C4–H5": 1.1, "C4–H6": 1.1, "C4–H7": 1.1, "C3–N8": 1.42, "N8–C9": 1.36}, "bader_charge_e": -1.34, "bader_charges_e": {"C1": 0.03, "N2": -1.06, "C3": 0.6, "C4": 0.05, "H5": 0.03, "H6": 0.03, "H7": 0.03, "N8": -1.06, "C9": 0.02}, "work_function_eV": {"clean": 4.87, "with_it": 4.64}, "d_band_centre_of_the_bonded_atoms_when_clean_eV": -1.45, "largest_move_of_a_slab_atom_Å": 0.14, "wavenumbers_cm-1": "140 145 176 218 227 279 289 424 427 446 475 513 574 679 744 907 992 1126 1152 1158 1237 1359 1420 1426 2932 3013 3053", "poses_and_their_eV_above_it_on_the_structures_mesh": [["C to 3 Ru (×2); N to 2 Ru (×2); C to 1 Ru", 0.0], ["C to 4 Ru; N to 1 Ru; C to 3 Ru", 0.11], ["C to 3 Ru (×2); N to 1 Ru", 0.24], ["C to 4 Ru (×2); N to 1 Ru (×2)", 0.48]], "structure_Å": "C1 0.00 0.00 -0.01; N2 0.87 0.23 1.01; C3 1.14 1.51 1.53; C4 1.71 1.57 2.92; H5 0.88 1.49 3.65; H6 2.41 0.75 3.09; H7 2.22 2.53 3.09; N8 0.60 2.71 1.01; C9 -0.30 2.75 -0.01; Ru(s) 0.11 1.40 -1.52; Ru(s) 0.41 -1.33 -1.49; Ru(s) -1.96 -0.20 -0.62; Ru(s) 2.48 1.66 -0.12; Ru(s) 2.64 -1.05 -0.07; Ru(s) 2.05 4.34 -0.07; Ru(s) -0.18 4.14 -1.49; Ru(s) -2.26 2.53 -0.62"}, "run_times": ["a search for a fragment's poses with the learned potential PET-MAD (89 atoms): 780 s on 16 vCPUs (Intel Xeon).", "relaxations with a learned potential, and not DFT (89 atoms): 37 s on one shared H100.", "rev-vdW-DF2 relaxation of a slab, 6 runs (80 to 89 atoms): 45 to 395 s each on 16 vCPUs (AMD EPYC, Intel Xeon).", "rev-vdW-DF2 single point on a slab, with a search for lower electronic states, 3 runs (80 to 89 atoms): 31 to 964 s each on 16 vCPUs (AMD EPYC, Intel Xeon).", "r²SCAN+rVV10 single point on a slab, with a search for lower electronic states, 2 runs (80 to 89 atoms): 170 to 286 s each on 16 vCPUs (AMD EPYC).", "optB88-vdW single point on a slab, with a search for lower electronic states, 2 runs (80 to 89 atoms): 45 to 71 s each on 16 vCPUs (AMD EPYC).", "RPBE single point on a slab, with a search for lower electronic states, 2 runs (80 to 89 atoms): 39 to 115 s each on 16 vCPUs (AMD EPYC, Intel Xeon).", "rev-vdW-DF2 force constants of an adsorbate by finite differences in the DFT code, 2 runs (89 atoms): 822 to 1,039 s each on 16 vCPUs (AMD EPYC, Intel Xeon)."]}